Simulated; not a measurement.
{"property": "formation energy and charge levels of a defect in a 2D semiconductor or insulator", "host": "monolayer SnS (puckered)", "formula": "SnS", "defect": "an adatom of C", "symbol": "C_ad", "series": ["Adatoms on monolayer SnS, with what is put in changing", "Monolayers with C as an adatom, with the host changing"], "method": "Plane-wave PAW DFT in our DFT code, on a free-standing monolayer that repeats only in its plane, with no symmetry and no vibrations. r²SCAN+rVV10 made 106 rough relaxations in a cell of 48 sites at one k-point, from different sites, remade bonds, random moves and net spins, and from the lowest neutral shapes among 120 relaxations in a learned potential. The search had no starts from the learned potential PET-MAD. In 3,051 other cases its starts gave a neutral form over 0.1 eV (4% of a typical gap) below the other first starts' in 1.0%, and such a form of another defect in 2.4%. That test covered only neutral states. r²SCAN+rVV10 relaxed the lowest few at each charge in the main cell of 100 sites at Γ, and HSE06, which has no dispersion here, relaxed the lowest few of those, and each charge's shape at the next. r²SCAN+rVV10 also tried HSE06's lowest. rev-vdW-DF2 relaxed only r²SCAN+rVV10's lowest, or failing that HSE06's. Each of these three functionals has its own lattice, which is held. Forces were brought under 0.025 eV/Å. The charges from −2 to +2 were tried. The screened hybrid is a single point on HSE06's structure. It is r²SCAN with a share of exact exchange that follows the sheet's calculated screening, from 10% at short range to 100% at long range. Spin–orbit coupling is only in the values that name it, which are single points with any moment along the normal. Each listed charge's lowest state in the main cell was tested by our DFT code's search for lower electronic states. A charged cell is corrected to a lone defect by our own form of the dielectric-slab correction (after Komsa and others, Phys. Rev. X 4, 031044), with r²SCAN+rVV10's static polarisabilities and the far atoms' potentials.", "lab_check_and_known_error": "This kind missed its lab check for levels, sites and ionisation energies, and passed it for the type of doping. The levels were measured by tunnelling in Mo and W dichalcogenides on substrates, while these sheets are free, and are themselves uncertain by 0.1 to 0.35 eV. With spin–orbit shifts added, HSE06's one-electron levels missed 21 measured depths by 0.30 eV on average (14% of the gap, against a mark of 10%), mostly by being shallower, and ordered 87% of clearly different pairs rightly. Its charge transition levels missed 12 by 0.29 eV (15%), the screened hybrid's by 0.27 (14%), and both ordered only 55% rightly. HSE06 had the measured type of doping in 24 of 26 cases, and the site, shape or spin in 10 of 14, some of them measured on thicker crystals, and two hosts' ionisation energies missed by 3% on average. Before doubtful measurements were set aside those were 25 of 29, 10 of 15 and, for three hosts, 6%. No formation energy was checked against a measurement. In r²SCAN+rVV10, and mostly in Mo and W dichalcogenides, a cell about twice as large moved formation energies and levels by 0.02 eV on average (under 1% of the mean energy or gap), though a shallow carrier's can move by 0.2. In that functional VASP repeated 49 formation energies to 0.02 eV on average (0.7% of their mean size), and 99 levels to under 0.01 eV (0.3% of the gap). In 59 cases from across this kind, a search with three times the starts found an HSE06 state that was over 0.1 eV lower (4% of a typical gap) at 10 of 195 charges, by up to 0.85 eV, though at none in a Mo or W dichalcogenide.", "definitions": "A defect counts as named while its guests stay near their sites and no other atom leaves its own by most of a bond. Other defects of the same atoms, such as swaps, weren't searched in full. Charge transition levels are thermodynamic, between the lowest shapes and spins found at each charge, and include the weakly screened energy of charging a sheet in vacuum. Of the band gaps, only the screened hybrid's and G₀W₀'s have that energy too, so a level just beyond another method's edge (a negative depth) can be inside a free sheet's gap. The screened hybrid's depths can be a few tenths of an eV too large, as its gap is mostly wider than G₀W₀'s and lacks spin–orbit coupling. A substrate or a dielectric would narrow the gap, and make donors and acceptors shallower. A carrier spreads over the cell if its mean weight on the outer half of the atoms is over 60% of that on all. A charge that is only such a carrier isn't counted, and a method that doesn't hold a charge has no value for its levels. A defect that is positive at mid-gap acts as a donor, and one that is negative as an acceptor, while a neutral one may still be a deep trap. There two charges are given where a level lies within 0.1 eV, and a neutral defect's spread carrier counts as given up. The screening length is 2π times the in-plane polarisability. One-electron levels are Kohn–Sham eigenvalues above that method's valence band, aligned by the far atoms with no charge correction. They're among the ten bands on either side of the last filled one, less those that spread over the cell. Without spin or spin–orbit coupling each holds two electrons. HSE06's solid reservoirs have r²SCAN+rVV10's cells, which are scaled to its own minimum unless they hold layers, chains or molecules. In a limit that is rich in one of the host's elements, the monolayer sets the other's, and no further compound is considered. A method in which the monolayer is unstable against its elements has no such limits. Heights count from the bent sheet, and nearest atoms are in Å from the defect's middle, with z along the normal. Moments are Hirshfeld's. A small v is a vacancy.", "notes": ["In HSE06 and r²SCAN+rVV10 neutral C_ad is metastable, since the same atoms are lower as another defect, which is described at the end. No barrier between them was calculated, and no other neutral value is of that form.", "C_ad(+2) is counted, in r²SCAN+rVV10 and the runs that start from it, with another shape. There: One C lies 0.37 Å beyond the sheet's outer plane of atoms, with 1 S at 1.73 Å and 2 Sn at 2.19 and 2.22 Å. Of the host's atoms, these have drawn together: S–Sn from 3.31 to 2.67 Å. Of the host's atoms, these have drawn apart: S–Sn from 2.67 to 3.48 Å. The sheet bends by 0.6 Å across the cell.", "C_ad(+2) fits the model of its charge poorly, so its correction is less sure.", "C_ad(-2) fits the model of its charge poorly, so its correction is less sure.", "The charge +3 wasn't tried, and may be stable too."], "host_values": {"lattice_constants_Å": {"HSE06": [3.965, 4.439], "r²SCAN+rVV10": [3.959, 4.353], "rev-vdW-DF2": [4.053, 4.243]}, "bonds_in_HSE06_Å": {"Sn–S": [2.57, 2.66]}, "band_gap_eV": {"HSE06": 2.23, "screened hybrid": 3.08, "r²SCAN+rVV10": 1.87, "rev-vdW-DF2": 1.51, "r²SCAN+rVV10 with spin–orbit coupling": 1.79, "G₀W₀ from r²SCAN, on HSE06's structure": 3.07}, "valence_band_from_the_vacuum_eV": {"HSE06": -5.21, "screened hybrid": -5.67, "r²SCAN+rVV10": -4.95, "rev-vdW-DF2": -4.79, "r²SCAN+rVV10 with spin–orbit coupling": -4.96}, "static_screening_length_in_r²SCAN+rVV10_Å": 79.6, "carriers_trapped_by_the_perfect_sheet": {"about": "In the same cells and methods, the sheet with no defect was searched for a pair of holes or of electrons that traps itself, from joined atoms and broken bonds, and in HSE06 for a single carrier, from a few distortions. A positive depth means that they are lower trapped than in the band, and a negative one that the state is metastable. No barrier to trapping was calculated, and none of this was checked against a measurement.", "states": [{"carriers": "an electron", "structure_in_HSE06": "Of the host's atoms, these have drawn together: S–Sn from 3.37 to 2.67 Å. Of the host's atoms, these have drawn apart: S–Sn from 2.66 to 3.12 Å, S–Sn from 2.66 to 3.15 Å and S–Sn from 2.66 to 3.26 Å. The sheet bends by 0.3 Å across the cell. The largest moment is 0.31 μB, on Sn.", "transition": "(0/-1)", "below_the_conduction_band_eV": {"HSE06": -0.44, "screened hybrid": -0.01}}, {"carriers": "two electrons", "structure_in_HSE06": "Of the host's atoms, these have drawn together: S–Sn from 3.37 to 2.61 Å, S–Sn from 3.37 to 2.69 Å, S–Sn from 3.37 to 2.75 Å and Sn–Sn from 4.16 to 3.01 Å. Of the host's atoms, these have drawn apart: S–Sn from 2.66 to 3.18 Å, S–Sn from 2.66 to 3.24 Å and S–Sn from 2.66 to 3.52 Å. The sheet bends by 0.4 Å across the cell.", "transition": "(0/-2)", "below_the_conduction_band_eV": {"HSE06": -0.16, "screened hybrid": 0.28, "r²SCAN+rVV10": -0.3}}, {"carriers": "a hole", "structure_in_HSE06": "No bond is made or broken. The sheet bends by 0.2 Å across the cell. The largest moment is 0.32 μB, on Sn.", "transition": "(+1/0)", "above_the_valence_band_eV": {"HSE06": -0.15, "screened hybrid": 0.23}}, {"carriers": "two holes", "structure_in_HSE06": "Of the host's atoms, these have drawn together: S–Sn from 3.37 to 2.60 Å (×2). Of the host's atoms, these have drawn apart: S–Sn from 2.66 to 3.47 Å (×2). The sheet bends by 0.5 Å across the cell.", "transition": "(+2/0)", "above_the_valence_band_eV": {"HSE06": -0.08, "screened hybrid": 0.26, "r²SCAN+rVV10": -0.36}}]}, "formation_energy_eV_per_formula_unit": {"HSE06": -0.82, "r²SCAN+rVV10": -0.77, "rev-vdW-DF2": -0.83}}, "formation_energy_when_neutral_eV": {"caution": "Some of these results are doubtful; see the notes after them.", "from graphite": {"HSE06": 4.15, "r²SCAN+rVV10": 4.02, "rev-vdW-DF2": 3.92}, "notes_on_the_results": {"caution": ["At the charge 0 the same atoms were 0.3 eV lower as another defect, in HSE06, which isn't counted."]}}, "energy_released_as_the_free_neutral_atom_joins_the_sheet_eV": {"HSE06": 3.53, "r²SCAN+rVV10": 3.69, "rev-vdW-DF2": 3.9}, "charge_with_the_Fermi_level_at_mid_gap": {"HSE06": "0", "screened hybrid": "0", "r²SCAN+rVV10": "0", "rev-vdW-DF2": "0"}, "charges_stable_within_the_gap": {"HSE06": [2, 1, 0, -1, -2], "screened hybrid": [2, 1, 0, -1, -2]}, "charge_transition_levels": [{"transition": "(+2/+1)", "caution": "Some of these results are doubtful; see the notes after them.", "from_the_vacuum_eV": {"HSE06": -4.83, "screened hybrid": -5.04, "r²SCAN+rVV10": -4.99, "rev-vdW-DF2": -5.04, "r²SCAN+rVV10 with spin–orbit coupling": -5.0}, "above_the_valence_band_eV": {"HSE06": 0.38, "screened hybrid": 0.63, "r²SCAN+rVV10": -0.04, "rev-vdW-DF2": -0.25, "r²SCAN+rVV10 with spin–orbit coupling": -0.04}, "below_the_conduction_band_eV": {"HSE06": 1.85, "screened hybrid": 2.45, "r²SCAN+rVV10": 1.91, "rev-vdW-DF2": 1.76, "r²SCAN+rVV10 with spin–orbit coupling": 1.83}, "notes_on_the_results": {"caution": ["At the charge +2, r²SCAN+rVV10 has another shape or spin than HSE06, and rev-vdW-DF2 starts from that. At the charge +2 the same atoms were 0.7 eV lower as another defect, in r²SCAN+rVV10's rough search, which isn't counted. At the charge +1 the same atoms were 0.3 eV lower as another defect, in r²SCAN+rVV10's rough search, which isn't counted."]}}, {"transition": "(+1/0)", "caution": "Some of these results are doubtful; see the notes after them.", "from_the_vacuum_eV": {"HSE06": -4.57, "screened hybrid": -4.63, "r²SCAN+rVV10": -4.61, "rev-vdW-DF2": -4.58, "r²SCAN+rVV10 with spin–orbit coupling": -4.63}, "above_the_valence_band_eV": {"HSE06": 0.64, "screened hybrid": 1.04, "r²SCAN+rVV10": 0.34, "rev-vdW-DF2": 0.21, "r²SCAN+rVV10 with spin–orbit coupling": 0.33}, "below_the_conduction_band_eV": {"HSE06": 1.59, "screened hybrid": 2.04, "r²SCAN+rVV10": 1.52, "rev-vdW-DF2": 1.29, "r²SCAN+rVV10 with spin–orbit coupling": 1.45}, "notes_on_the_results": {"caution": ["At the charge +1 the same atoms were 0.3 eV lower as another defect, in r²SCAN+rVV10's rough search, which isn't counted. At the charge 0 the same atoms were 0.3 eV lower as another defect, in HSE06, which isn't counted."]}}, {"transition": "(0/-1)", "caution": "Some of these results are doubtful; see the notes after them.", "from_the_vacuum_eV": {"HSE06": -3.83, "screened hybrid": -3.95, "r²SCAN+rVV10": -3.83, "rev-vdW-DF2": -3.72, "r²SCAN+rVV10 with spin–orbit coupling": -3.84}, "above_the_valence_band_eV": {"HSE06": 1.39, "screened hybrid": 1.72, "r²SCAN+rVV10": 1.13, "rev-vdW-DF2": 1.07, "r²SCAN+rVV10 with spin–orbit coupling": 1.12}, "below_the_conduction_band_eV": {"HSE06": 0.85, "screened hybrid": 1.36, "r²SCAN+rVV10": 0.74, "rev-vdW-DF2": 0.44, "r²SCAN+rVV10 with spin–orbit coupling": 0.66}, "notes_on_the_results": {"caution": ["At the charge 0 the same atoms were 0.3 eV lower as another defect, in HSE06, which isn't counted."]}}, {"transition": "(-1/-2)", "from_the_vacuum_eV": {"HSE06": -3.29, "screened hybrid": -3.32, "r²SCAN+rVV10": -3.34, "rev-vdW-DF2": -3.44, "r²SCAN+rVV10 with spin–orbit coupling": -3.36}, "above_the_valence_band_eV": {"HSE06": 1.93, "screened hybrid": 2.35, "r²SCAN+rVV10": 1.61, "rev-vdW-DF2": 1.35, "r²SCAN+rVV10 with spin–orbit coupling": 1.6}, "below_the_conduction_band_eV": {"HSE06": 0.31, "screened hybrid": 0.73, "r²SCAN+rVV10": 0.26, "rev-vdW-DF2": 0.16, "r²SCAN+rVV10 with spin–orbit coupling": 0.18}}], "agreement_of_the_methods": "HSE06, r²SCAN+rVV10 and rev-vdW-DF2 agree on the sign of the formation energy from the elements, and span 0.23 eV, or 6% of the largest. HSE06, screened hybrid, r²SCAN+rVV10 and rev-vdW-DF2 agree on its charge at mid-gap. From the vacuum, the 4 functionals' (+2/+1) levels span 0.21 eV, or 9% of HSE06's gap. From the vacuum, the 4 functionals' (+1/0) levels span 0.06 eV, or 3% of HSE06's gap. From the vacuum, the 4 functionals' (0/-1) levels span 0.23 eV, or 10% of HSE06's gap. From the vacuum, the 4 functionals' (-1/-2) levels span 0.15 eV, or 7% of HSE06's gap.", "states": [{"charge": 2, "method": "HSE06", "net_spin_μB": 0, "structure": "One C lies 0.26 Å beyond the sheet's outer plane of atoms, bridging two atoms, with 2 S at 1.79 Å and 1 Sn at 2.11 Å. Of the host's atoms, these have drawn together: S–Sn from 3.37 to 2.79 Å (×2). Of the host's atoms, these have drawn apart: S–Sn from 2.66 to 3.54 Å (×2). The sheet bends by 0.3 Å across the cell.", "Bader_charges_e": ["C -0.64"], "one_electron_levels_in_the_gap_eV": {"HSE06": ["0.46: filled, 35% on Sn, 33% on S, 31% on C"], "r²SCAN+rVV10 with spin–orbit coupling": ["0.03 (×2): filled", "1.26 (×2): empty"]}, "charge_correction_eV": 1.94, "nearest_atoms": ["C 0.00 0.00 1.43", "S 1.49 0.76 0.79", "S -1.49 0.76 0.79", "Sn 0.00 -1.97 0.68", "Sn 0.00 3.01 1.24", "S 0.00 -1.43 -1.76", "Sn 1.90 0.45 -1.82", "Sn -1.90 0.45 -1.82", "S 1.95 -3.41 0.93", "S -1.95 -3.41 0.93"], "next_states_found": [{"higher_by_eV": {"HSE06": 0.1}, "net_spin_μB": 0, "structure": "One C lies 0.33 Å beyond the sheet's outer plane of atoms, with 1 S at 1.74 Å and 2 Sn at 2.16 and 2.19 Å. Of the host's atoms, these have drawn together: S–Sn from 3.37 to 2.64 Å and S–Sn from 3.37 to 2.79 Å. Of the host's atoms, these have drawn apart: S–Sn from 2.66 to 3.61 Å. The sheet bends by 0.7 Å across the cell."}, {"higher_by_eV": {"HSE06": 0.18}, "net_spin_μB": 0, "structure": "One C lies 0.37 Å beyond the sheet's outer plane of atoms, with 1 S at 1.74 Å and 2 Sn at 2.20 Å. The sheet bends by 0.6 Å across the cell."}]}, {"charge": 1, "method": "HSE06", "net_spin_μB": 1, "structure": "One C lies 0.26 Å beyond the sheet's outer plane of atoms, with 1 S at 1.69 Å and 2 Sn at 2.17 and 2.29 Å. Of the host's atoms, these have drawn apart: S–Sn from 2.66 to 3.35 Å. The sheet bends by 0.2 Å across the cell.", "largest_moments_μB": ["C 0.55", "Sn 0.13", "S 0.11"], "Bader_charges_e": ["C -0.83"], "one_electron_levels_in_the_gap_eV": {"HSE06": ["2.01: up, empty, 52% on Sn, 39% on S, 10% on C", "1.42: down, empty, 41% on C, 36% on Sn, 23% on S", "2.08: down, empty, 54% on Sn, 38% on S, 9% on C"], "r²SCAN+rVV10 with spin–orbit coupling": ["0.92: empty", "1.39: empty", "1.48: empty"]}, "charge_correction_eV": 0.53, "nearest_atoms": ["C 0.00 0.00 1.60", "S -0.15 1.52 0.88", "Sn 1.56 -1.31 0.84", "Sn -1.93 -1.23 1.68", "S -0.19 -3.12 1.03", "S -2.24 -0.78 -0.89", "Sn -0.46 0.92 -1.72", "S 1.60 -0.75 -1.55", "Sn 1.90 3.32 1.37", "S 3.58 1.33 0.94"], "next_states_found": [{"higher_by_eV": {"HSE06": 0.0}, "net_spin_μB": 1, "structure": "One C lies 0.20 Å beyond the sheet's outer plane of atoms, with 1 S at 1.70 Å and 2 Sn at 2.17 and 2.24 Å. Of the host's atoms, these have drawn apart: S–Sn from 2.66 to 3.29 Å. The sheet bends by 0.2 Å across the cell."}, {"higher_by_eV": {"HSE06": 0.8}, "net_spin_μB": 1, "structure": "One C lies 0.31 Å beyond the sheet's outer plane of atoms, bridging two atoms, with 2 S at 1.77 Å and 1 Sn at 2.09 Å. Of the host's atoms, these have drawn apart: S–Sn from 2.66 to 3.22 Å, S–Sn from 2.66 to 3.53 Å and S–Sn from 2.66 to 3.61 Å. The sheet bends by 0.3 Å across the cell."}]}, {"charge": 0, "method": "HSE06", "net_spin_μB": 0, "structure": "One C lies 0.39 Å beyond the sheet's outer plane of atoms, with 1 S at 1.72 Å and 2 Sn at 2.12 and 2.21 Å. Of the host's atoms, these have drawn apart: S–Sn from 2.66 to 3.51 Å. The sheet bends by 0.2 Å across the cell.", "Bader_charges_e": ["C -1.00"], "one_electron_levels_in_the_gap_eV": {"HSE06": ["0.38: filled, 37% on Sn, 36% on C, 27% on S"], "r²SCAN+rVV10 with spin–orbit coupling": ["0.34 (×2): filled", "1.61 (×2): empty"]}, "nearest_atoms": ["C 0.00 0.00 1.70", "S -0.16 1.41 0.72", "Sn 1.45 -1.32 0.89", "Sn -1.86 -1.19 1.67", "S -0.21 -3.23 1.09", "S -2.22 -0.87 -0.99", "Sn 1.75 3.16 1.36", "Sn -0.48 0.82 -1.86", "S 1.57 -0.84 -1.55", "S 3.55 1.29 0.89", "Sn -2.34 3.14 1.43"], "next_states_found": [{"higher_by_eV": {"HSE06": 0.15}, "net_spin_μB": 0, "structure": "One C lies 0.39 Å beyond the sheet's outer plane of atoms, with 1 S at 1.73 Å and 2 Sn at 2.11 and 2.17 Å. Of the host's atoms, these have drawn together: S–Sn from 3.37 to 2.75 Å. Of the host's atoms, these have drawn apart: S–Sn from 2.66 to 3.21 Å. The sheet bends by 0.2 Å across the cell."}, {"higher_by_eV": {"HSE06": 0.21}, "net_spin_μB": 2, "structure": "One C lies 0.25 Å beyond the sheet's outer plane of atoms, with 1 S at 1.67 Å and 2 Sn at 2.29 Å. Of the host's atoms, these have drawn apart: S–Sn from 2.66 to 3.15 Å (×2). The sheet bends by 0.2 Å across the cell."}]}, {"charge": -1, "method": "HSE06", "net_spin_μB": 1, "structure": "One C lies 0.21 Å beyond the sheet's outer plane of atoms, with 1 S at 1.70 Å and 2 Sn at 2.22 Å. Of the host's atoms, these have drawn apart: S–Sn from 2.66 to 3.41 Å (×2). The sheet bends by 0.3 Å across the cell.", "largest_moments_μB": ["C 0.56", "Sn 0.12", "S 0.09"], "Bader_charges_e": ["C -0.94"], "one_electron_levels_in_the_gap_eV": {"HSE06": ["0.09: up, filled, 50% on S, 36% on Sn, 14% on C", "0.45: up, filled, 47% on Sn, 33% on S, 20% on C", "0.56: down, filled, 47% on Sn, 32% on S, 21% on C", "1.75: down, empty, 40% on Sn, 37% on C, 23% on S"], "r²SCAN+rVV10 with spin–orbit coupling": ["0.04: filled", "0.43: filled", "0.53: filled", "1.27: empty"]}, "charge_correction_eV": 0.49, "nearest_atoms": ["C 0.00 0.00 1.91", "S 0.00 1.51 1.12", "Sn -1.82 -1.26 1.94", "Sn 1.82 -1.26 1.94", "S 0.00 -3.21 1.48", "Sn 0.00 0.65 -1.38", "S -1.97 -0.92 -0.66", "S 1.97 -0.92 -0.66", "Sn -2.12 3.26 1.59", "Sn 2.13 3.26 1.59"], "next_states_found": [{"higher_by_eV": {"HSE06": 0.13}, "net_spin_μB": 1, "structure": "One C lies 0.41 Å beyond the sheet's outer plane of atoms, with 1 S at 1.69 Å and 2 Sn at 2.19 Å. Of the host's atoms, these have drawn apart: S–Sn from 2.66 to 3.35 Å (×2). The sheet bends by 0.1 Å across the cell."}]}, {"charge": -2, "method": "HSE06", "net_spin_μB": 0, "structure": "One C lies 0.38 Å beyond the sheet's outer plane of atoms, with 1 S at 1.70 Å and 2 Sn at 2.15 Å. Of the host's atoms, these have drawn apart: S–Sn from 2.66 to 3.51 Å (×2). The sheet bends by 0.3 Å across the cell.", "Bader_charges_e": ["C -1.16"], "one_electron_levels_in_the_gap_eV": {"HSE06": ["0.63: filled, 41% on C, 34% on Sn, 24% on S", "0.76: filled, 49% on Sn, 29% on S, 22% on C"], "r²SCAN+rVV10 with spin–orbit coupling": ["0.54 (×2): filled", "0.69 (×2): filled"]}, "charge_correction_eV": 2.08, "nearest_atoms": ["C 0.00 0.00 2.03", "S 0.00 1.35 0.99", "Sn 1.75 -1.24 1.95", "Sn -1.75 -1.25 1.95", "S 0.00 -3.40 1.51", "S -1.93 -1.03 -0.75", "S 1.93 -1.03 -0.75", "Sn 0.00 0.52 -1.53", "Sn 1.98 3.08 1.56", "Sn -1.98 3.08 1.56"], "next_states_found": [{"higher_by_eV": {"HSE06": 0.0}, "net_spin_μB": 0, "structure": "One C lies 0.39 Å beyond the sheet's outer plane of atoms, with 1 S at 1.70 Å and 2 Sn at 2.12 and 2.17 Å. Of the host's atoms, these have drawn together: S–Sn from 3.37 to 2.59 Å, S–Sn from 3.37 to 2.63 Å, S–Sn from 3.37 to 2.65 Å, S–Sn from 3.37 to 2.67 Å and S–Sn from 3.37 to 2.68 Å, among others. Of the host's atoms, these have drawn apart: S–Sn from 2.66 to 3.13 Å, S–Sn from 2.66 to 3.23 Å, S–Sn from 2.66 to 3.26 Å, S–Sn from 2.66 to 3.29 Å (×2) and S–Sn from 2.66 to 3.32 Å, among others. The sheet bends by 0.4 Å across the cell."}]}], "lowest_neutral_shapes_of_the_search": [{"method": "r²SCAN+rVV10, roughly, in the small cell", "above_the_lowest_eV": 0.0, "net_spin_μB": 0, "structure": "One C lies 0.40 Å beyond the sheet's outer plane of atoms, with 1 S at 1.71 Å and 2 Sn at 2.14 and 2.21 Å. Of the host's atoms, these have drawn apart: S–Sn from 2.67 to 3.41 Å."}, {"method": "r²SCAN+rVV10, roughly, in the small cell", "above_the_lowest_eV": 0.16, "net_spin_μB": 0, "structure": "One C lies 0.42 Å beyond the sheet's outer plane of atoms, with 1 S at 1.69 Å and 2 Sn at 2.22 Å."}, {"method": "r²SCAN+rVV10, roughly, in the small cell", "above_the_lowest_eV": 0.19, "net_spin_μB": 0, "structure": "One C lies 0.40 Å beyond the sheet's outer plane of atoms, with 1 S at 1.72 Å and 2 Sn at 2.14 and 2.18 Å. Of the host's atoms, these have drawn together: S–Sn from 3.31 to 2.76 Å. Of the host's atoms, these have drawn apart: S–Sn from 2.67 to 3.23 Å. The sheet bends by 0.1 Å across the cell."}, {"method": "r²SCAN+rVV10, roughly, in the small cell", "above_the_lowest_eV": 0.25, "net_spin_μB": 2, "structure": "One C lies 0.12 Å beyond the sheet's outer plane of atoms, with 1 S at 1.66 Å and 2 Sn at 2.25 Å. Of the host's atoms, these have drawn apart: S–Sn from 2.67 to 3.33 Å and S–Sn from 2.67 to 3.35 Å."}], "the_same_neutral_atoms_as_another_defect": {"lower_by_eV": {"HSE06": 0.26, "r²SCAN+rVV10": 0.17}, "method": "HSE06", "net_spin_μB": 0, "structure": "One S lies 0.91 Å outwards and 0.71 Å sideways from a site of S, with 1 C at 1.79 Å and 2 Sn at 2.67 and 2.71 Å. From it, that site's other neighbours are 3 Sn at 3.18, 3.27 and 3.47 Å. One C lies 0.41 Å inwards and 0.40 Å sideways from a site of S, with 1 S at 1.79 Å and 3 Sn at 2.17, 2.25 and 2.30 Å. Around a taken site of S, Sn–Sn has closed from 4.16 to 3.43 Å. Of the host's atoms, these have drawn together: S–Sn from 3.37 to 2.51 Å and S–Sn from 3.37 to 2.75 Å. Of the host's atoms, these have drawn apart: S–Sn from 2.66 to 3.13 Å, S–Sn from 2.66 to 3.18 Å and S–Sn from 2.66 to 3.79 Å. The sheet bends by 0.5 Å across the cell."}, "run_times": ["r²SCAN+rVV10 single point in our DFT code (48 atoms): 20 s on 4 vCPUs (AMD EPYC).", "r²SCAN+rVV10 rough relaxations of the search, up to eight in turn, in our DFT code, 20 runs (49 atoms): 74 to 1,418 s each on 4 vCPUs (AMD EPYC 9755).", "relaxations with a learned potential, and not DFT (49 atoms): 4 s on one shared H100.", "r²SCAN+rVV10 single point in our DFT code, 7 runs (100 to 101 atoms): 27 to 152 s each on 16 vCPUs (AMD EPYC, AMD EPYC 9755).", "r²SCAN+rVV10 relaxation in our DFT code, 19 runs (101 atoms): 164 to 585 s each on 16 vCPUs (AMD EPYC 9755, Intel Xeon 6975P-C, Intel Xeon Platinum 8375C).", "HSE06 single point in our DFT code (100 atoms): 14 s on one H100.", "HSE06 relaxation in our DFT code, 24 runs (101 atoms): 13 to 32 s each on one H100.", "r²SCAN+rVV10 search for a lower electronic state in our DFT code, 10 runs (101 atoms): 222 to 409 s each on 16 vCPUs (AMD EPYC 9755).", "HSE06 search for a lower electronic state in our DFT code, 9 runs (101 atoms): 27 to 40 s each on one H100.", "screened hybrid single point in our DFT code (100 atoms): 29 s on one H100.", "screened hybrid single point with a search for a lower electronic state in our DFT code, 5 runs (101 atoms): 43 to 95 s each on one H100.", "rev-vdW-DF2 single point in our DFT code (100 atoms): 29 s on 16 vCPUs (AMD EPYC).", "rev-vdW-DF2 relaxation with a search for a lower electronic state in our DFT code, 5 runs (101 atoms): 188 to 362 s each on 16 vCPUs (AMD EPYC 9755).", "r²SCAN+rVV10 spin–orbit single point in our DFT code (100 atoms): 15 s on one H200.", "r²SCAN+rVV10 spin–orbit single point with a search for a lower electronic state in our DFT code, 5 runs (101 atoms): 12 to 28 s each on one H100."]}